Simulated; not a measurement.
{"formula": "CsBaHg4", "space_group": "P6/mmm", "property": "relaxed structure and formation energy", "method": {"name": "r²SCAN", "program": "our DFT code", "known_error": "On alloys and other crystals with few anions or none in our tests, it missed measured formation enthalpies by 0.05 eV per atom and volumes by 1.5% on average. Its competing phases and elements may have used any of our builds. Put on one zero, their energies agreed within 0.13 meV per atom in nine of ten, but about one magnetic run in fifty ended in another state."}, "notes": ["A learned potential took the relaxation's first steps, and DFT finished it. No distortion of lower symmetry was looked for, except any that an order of spins or orbitals brings, so the crystal may be unstable against one.", "The values with spin–orbit coupling rest on a further run, with no atom moved. All the others leave it out. In our tests on six compounds, our DFT code and VASP differed by 0.01 eV per atom on average in the coupling's effect on the formation energy.", "The hull is built from a list of measured and predicted phases of these elements, in the same method. Most of those were relaxed by a learned potential and then loosely by DFT, which in a few left the potential's cell as it was.", "The states at the Fermi level are averaged over about 0.1 eV.", "The formation energy is relative to bcc Cs, bcc Ba and solid Hg.", "Our list of phases has no other structure of this formula, so none was compared."], "values": {"formation_energy_eV_per_atom": -0.428, "energy_above_hull_meV_per_atom": 8, "cohesive_energy_eV_per_atom": 1.19, "band_gap_eV": 0.0, "states_at_fermi_level_per_eV_per_atom": 0.63, "unenhanced_sommerfeld_coefficient_mJ_per_K2_per_mol_of_atoms": 1.48, "density_g_per_cm3": 8.1, "volume_Å3_per_atom": 36.63, "magnetic_order": "none", "formation_energy_with_spin_orbit_eV_per_atom": -0.467, "band_gap_with_spin_orbit_eV": 0.0, "states_at_fermi_level_with_spin_orbit_per_eV_per_atom": 0.52, "dimensions_of_bonding": 3, "is_polar": false, "nearest_neighbours_Å": {"Hg–Hg": 3.03, "Ba–Hg": 3.58, "Cs–Hg": 4.06}, "neighbours": {"Cs": "12 Hg at 4.06 Å", "Ba": "12 Hg at 3.58 Å", "Hg": "3 Hg at 3.03 Å, 3 Ba at 3.58 Å and 3 Cs at 4.06 Å [1 more Hg at 3.81 Å]"}, "lowest_mixture_of_other_formulas": [{"formula": "BaHg2", "space_group": "P6/mmm", "share_of_atoms": 0.5, "formation_energy_eV_per_atom": -0.583, "structure_is_from": "the Materials Project"}, {"formula": "CsHg2", "space_group": "Imma", "share_of_atoms": 0.5, "formation_energy_eV_per_atom": -0.29, "structure_is_from": "the Materials Project"}], "energy_above_that_mixture_meV_per_atom": 8}, "structure": {"cell": {"a": 5.245, "c": 9.223}, "sites": [["Cs", "1a", 0, 0, 0], ["Ba", "1b", 0, 0, 0.5], ["Hg", "4h", "1/3", "2/3", 0.2934]], "relaxed_in": "r²SCAN", "before_relaxation": {"source": "a guess, made by putting other elements into another crystal's structure, and relaxing or resizing it with learned potentials", "space_group": "P6/mmm", "cell": {"a": 5.255, "c": 9.196}, "sites": [["Cs", "1a", 0, 0, 0], ["Ba", "1b", 0, 0, 0.5], ["Hg", "4h", "1/3", "2/3", 0.2991]]}}, "notes_on_the_results": {"notes": ["The relaxed crystal is itself among the listed phases, one built by analogy with a form of CsSrHg₄.", "No lower state came from starting with parallel spins."]}, "run_times": {"relaxation_and_ground_state": ["The learned potential PET-MAD, first guess at the structure, which DFT may not use (6 atoms): 13 s on 4 vCPUs (AMD EPYC).", "Our DFT code, r²SCAN single point, 4 runs (6 atoms): from 12 s (75 k-points, spin-polarised) to 23 s (196 k-points, spin-polarised, light settings) on 4 vCPUs (Intel Xeon), summing to 74 s.", "Our DFT code, r²SCAN relaxation (6 atoms, 196 k-points, 6 steps): 31 s on 4 vCPUs (Intel Xeon).", "Our DFT code, r²SCAN relaxation (6 atoms, 600 k-points, 6 steps): 16 s on 16 vCPUs (Intel Xeon).", "Our DFT code, r²SCAN single point with band energies (6 atoms, 320 k-points, bands at 108 k-points): 24 s on 4 vCPUs (Intel Xeon).", "Our DFT code, r²SCAN single point with density of states (6 atoms, 144 k-points, 1,152-point k-mesh for the density of states): 28 s on 4 vCPUs (Intel Xeon).", "Our DFT code, r²SCAN+SOC single point with density of states (6 atoms, 144 k-points, 1,152-point k-mesh for the density of states): 24 s on 16 vCPUs (Intel Xeon).", "Together these used 22 vCPU-minutes."]}}